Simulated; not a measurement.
{"step": "Mo(CO)6* → Mo(CO)5* + CO*", "covered_by": "Cl*, 4 in the cell, or 2.4 a nm²", "face": "tetragonal MoSi₂(112)", "about": "Part of a network of reactions for the thermal atomic layer deposition of MoSi2 on itself. The slab was cut from the crystal at rev-vdW-DF2's lattice (a = 3.215, c = 7.867 Å), and is 8.3 Å thick, with its lowest 57% of atoms held and Si outermost. In rev-vdW-DF2 it had the lowest surface energy of 19 endings of 9 low-index faces that aren't polar, each in its smallest cell, at chemical potentials midway between those of the film's equilibria with its two neighbouring solids. In rev-vdW-DF2's tests of this slab with Cl, CO and an adatom, a finer k-mesh than the energies' moved an energy of adsorption by up to 0.02 eV (1.8%), a wider cell (where the site was the same) by 0.03 eV (2.3%), and more held layers by 0.09 eV (7.4%), where the percentages are of those energies' mean size. Its outer atoms shift off their symmetric places, in patterns that lie within 0.02 eV a cell of one another. The film is taken to be this form of the crystal, though it may grow in another, or be amorphous.", "method": "Plane-wave PAW DFT in our DFT code. rev-vdW-DF2 made the structures and vibrations, from starts that learned potentials proposed, and r²SCAN+rVV10, optB88-vdW and RPBE are single points on those structures. optB88-vdW is close kin to rev-vdW-DF2, so their agreement shows little. RPBE has no dispersion, so it binds large fragments too weakly, to the slab and to each other. A star marks what is adsorbed. Energies are electronic, with no zero-point energy unless they say so. PET-MAD ran with D3 dispersion. The slab is Mo32Si80, with its lowest 64 atoms held, in a cell of 1.65 nm² by 27.5 Å, with a dipole correction. Its k-mesh is 2×2 shifted for structures and 2×2 shifted for energies, which are extrapolated from a Gaussian smearing of 0.2 eV. Each energy had a search for lower electronic states. rev-vdW-DF2's also tested for a magnet, and the other methods have spin only where it found one. In a bond or a structure the slab's atoms are marked (s) and the layer's (l), and z is from the slab's highest atom under the layer alone. Atoms count as bonded within 1.22 times the sum of their covalent radii plus 0.1 Å, and hollows of different stacking aren't told apart. Wavenumbers are with the slab held still, so by the reduced mass the stretch of a bond to one of its atoms is too low, by up to about half where that atom is much the lighter. The layer is held still too, so the stretch of a heavy atom's bond to one of its light atoms can be several times too low. The layer's copies are spectators, and whatever the equation names is added to them. Every structure has that same count, which stay whole on the slab but are arranged anew, and its energy is taken against the layer alone, as its own search arranged it, which needn't be the lowest way. What is added can squeeze the spectators into the rest of a small cell, which can cost more than on a wide face at this coverage. Only a metal atom that is added, bare or in a complex, may bond to spectators, and not if one of its ligands is their like. Any other bond to one counts as another species, and so as another step. Whether such a layer would form, or last at a process's temperature, isn't tested here. Each reactant and product is at its lowest found, in a cell of its own with the whole layer. But Mo(CO)6* was sought by landing the free molecule, so a lower form may lie behind a barrier. A path may pass through such a form, and the values still count from the given one.", "the_layer_alone_in_rev-vdW-DF2": {"copies_by_their_bonds": {"Cl to 1 Si": 4}}, "search": "The learned potential PET-MAD began 18 scans and 40 guesses with the bonds half made, tried tops in 96 further arrangements of the spectators, and refined the lowest. DFT tried 2 of its lowest paths, and a lower one may exist. Moves between sites, of the spectators too, are taken to be faster than the step.", "known_errors": ["Against 15 barriers of small molecules on Ru, Rh, Ir and NiAl, derived from measurements (three are those of functionals that match molecular beams, one of them RPBE), the mean absolute error was 0.41 eV (46% of the mean size) in rev-vdW-DF2, 0.50 (55%) in r²SCAN+rVV10, 0.35 (39%) in optB88-vdW and 0.16 (18%) in RPBE. On average rev-vdW-DF2 put the 7 from the gas 0.56 eV (77%) too low, the 5 splittings on the surface 0.29 eV (31%) too low and the 3 recombinations 0.28 eV (22%) too high. In rev-vdW-DF2, 29 differences between them of over 0.2 eV (0.87 on average) were 58% off, and 86% had the right sign. So rev-vdW-DF2 missed our pass mark (0.2 eV and 25%, with differences under 50% off and 85% right in sign). RPBE met it. Trends between faces are barely tested. No measured case had a halogen, a precursor or a large ligand, or was on Mo or a silicide.", "In all 26 whole reactions that were checked against tabulated enthalpies (of metal halides, carbonyls and RuO₄), all four methods put the way from the gaseous precursor to the film too far uphill, by a mean 1.6 to 1.9 eV a molecule (47% to 57% of the mean size). Their spread doesn't show this error, and how it's shared among the steps is unknown.", "That check is of clean faces. Among spectators only two values were checked, water's binding among O on Ru and CO's barrier to burning among O on Rh (with 0.44 of a layer, against the measured 0.5), and the mean absolute error was 0.18 eV (20% of the mean size) in rev-vdW-DF2, 0.33 (37%) in r²SCAN+rVV10, 0.18 (21%) in optB88-vdW and 0.27 (30%) in RPBE. These are too few for a pass.", "A lower arrangement may exist. A fragment that is no step's reactant has seldom had such a start.", "Of 161 random states and tops on covered faces, a search twice as long from another seed found one lower by over 0.1 eV for 29 (18%), by 1.12 eV at most, and only a higher one for 25. It found one for 1 of the 2 that had none.", "In 14 random cases with no spin in the narrower cells, VASP's r²SCAN+rVV10 gave the saddles' heights over their two ends within 0.008 eV of this program's on average (1.0% of their mean size), and 0.04 eV at worst."], "outcome": "The top is a saddle that was converged on DFT's forces, with a negative curvature along its mode. DFT relaxations from its two sides gave the structures before and after it. Those could stop at 0.05 eV/Å, so either may be a shelf and no true minimum. DFT also followed that first stretch, and its top lies 0.62 eV lower in rev-vdW-DF2, though that is no converged saddle.", "top_above_the_reactants_eV": {"covered": {"rev-vdW-DF2": 0.66, "r²SCAN+rVV10": 0.58, "optB88-vdW": 0.85, "RPBE": 1.68, "range": "1.10 eV, 117% of their mean size (0.27 eV without RPBE)"}, "clean": {"rev-vdW-DF2": 0.68, "r²SCAN+rVV10": 0.76, "optB88-vdW": 0.71, "RPBE": 0.82}}, "top_above_the_free_molecule_eV": {"covered": {"rev-vdW-DF2": 0.15, "r²SCAN+rVV10": -0.02, "optB88-vdW": 0.14, "RPBE": 2.13, "range": "2.15 eV, 352% of their mean size (0.17 eV without RPBE)", "signs": "too near zero to tell"}, "clean": {"rev-vdW-DF2": 0.14, "r²SCAN+rVV10": 0.14, "optB88-vdW": 0.07, "RPBE": 1.83}}, "top_above_the_products_eV": {"covered": {"rev-vdW-DF2": 1.35, "r²SCAN+rVV10": 1.36, "optB88-vdW": 1.42, "RPBE": 1.58, "range": "0.23 eV, 16% of their mean size (0.07 eV without RPBE)"}, "clean": {"rev-vdW-DF2": 1.17, "r²SCAN+rVV10": 1.25, "optB88-vdW": 1.15, "RPBE": 1.42}}, "reaction_energy_eV": {"covered": {"rev-vdW-DF2": -0.69, "r²SCAN+rVV10": -0.77, "optB88-vdW": -0.58, "RPBE": 0.1, "range": "0.87 eV, 163% of their mean size (0.19 eV without RPBE)", "signs": "differ, but only by RPBE's"}, "clean": {"rev-vdW-DF2": -0.49, "r²SCAN+rVV10": -0.49, "optB88-vdW": -0.44, "RPBE": -0.6}}, "rise_of_the_top_from_the_clean_face_eV": {"rev-vdW-DF2": 0.01, "r²SCAN+rVV10": -0.16, "optB88-vdW": 0.07, "RPBE": 0.3, "range": "0.46 eV, 341% of their mean size (0.23 eV without RPBE)", "signs": "differ"}, "entrance": "PET-MAD pressed the molecule through the layer onto the slab and lifted it off in several ways, and DFT relaxed only the highest point of the lowest one or two, with the height of its centre held and springs that keep its bonds from stretching far, which can raise it. A point whose layer then moved by over 0.8 Å is passed over, so the easiest way in may be lower. It lay 3.9 Å from the slab, and at -0.29 eV against the free molecule in rev-vdW-DF2. So no clear barrier over the gas was seen, but the potential may hide one further in. The layer moved by up to 0.4 Å in that relaxation, so a point further in may lie higher.", "rates": {"about": "By transition-state theory, at kT/h over the highest in free energy of the top and the two sides, with no tunnelling, diffusion or count of equivalent paths. Where two fragments meet, a constant is per site, and is to be multiplied by both coverages. The adsorbate's atoms vibrate harmonically on a rigid slab, with imaginary modes and those under 50 cm⁻¹ raised to that, which understates the entropy of what is loosely bound. They leave out the layer's own vibrations and the entropy of its arrangements.", "°C": [200, 300, 400], "forward": {"rev-vdW-DF2_zero_point_change_to_the_top_eV": -0.06, "rev-vdW-DF2_prefactor_over_the_top_at_300_°C_per_s": "3.6e+10", "log10_rate_constant_per_s": {"rev-vdW-DF2": [4.2, 5.3, 6.0], "r²SCAN+rVV10": [5.0, 5.9, 6.6], "optB88-vdW": [2.2, 3.6, 4.7], "RPBE": [-6.6, -3.6, -1.5], "range": [11.6, 9.5, 8.1], "range_without_RPBE": [2.8, 2.3, 1.9]}}, "backward": {"rev-vdW-DF2_zero_point_change_to_the_top_eV": -0.06, "rev-vdW-DF2_prefactor_over_the_top_at_300_°C_per_s": "4.1e+11", "log10_rate_constant_per_s": {"rev-vdW-DF2": [-2.2, 0.2, 1.9], "r²SCAN+rVV10": [-2.2, 0.2, 1.9], "optB88-vdW": [-2.9, -0.4, 1.4], "RPBE": [-4.6, -1.8, 0.2], "range": [2.4, 2.0, 1.7], "range_without_RPBE": [0.7, 0.6, 0.5]}}, "from_the_gas": {"about": "Of an ideal gas that is trapped at every collision, and then either leaves or takes this step, on 15 sites a nm². It assumes a free way to where the path begins, which may be a ready hole in the layer, so the real chance may be orders of magnitude lower.", "collisions_per_site_and_s_at_10_Pa": [5000.0, 4500.0, 4200.0], "log10_chance_per_collision_if_the_way_in_is_free": {"rev-vdW-DF2": [-7.9, -7.5, -7.2], "r²SCAN+rVV10": [-6.0, -6.0, -5.9], "optB88-vdW": [-7.7, -7.4, -7.1], "RPBE": [-29.0, -24.9, -22.1], "range": [23.0, 18.9, 16.2], "range_without_RPBE": [1.9, 1.5, 1.3]}}}, "in_rev-vdW-DF2": {"apart": {"Mo(CO)6*": "it lies clear of the slab", "Mo(CO)5*": "Mo to 1 Si", "CO*": "C to 1 Mo"}, "along_the_path": {"before": {"eV_against_the_top_on_the_structures_mesh": -0.62, "parting_Mo1–C4_Å": 2.04, "bonded": "Mo to 1 Si; C to 1 Mo and 2 Si; O to 1 Si"}, "top": {"eV_against_the_top_on_the_structures_mesh": 0.0, "parting_Mo1–C4_Å": 2.48, "bonded": "Mo to 1 Mo and 1 Si; C to 1 Si (×2); C to 1 Mo and 2 Si; O to 1 Si"}, "after": {"eV_against_the_top_on_the_structures_mesh": -0.77, "parting_Mo1–C4_Å": 4.38, "bonded": "Mo to 1 Mo and 2 Si; C to 1 Si (×2); C to 1 Mo and 2 Si; O to 1 Si"}}, "at_the_top": {"bonds_to_the_slab_Å": {"Mo1–Si(s)": [2.69], "Mo1–Mo(s)": [3.38], "C4–Si(s)": [2.25], "C6–Si(s)": [2.41], "C8–Si(s)": [1.89, 2.25], "C8–Mo(s)": [2.14], "O9–Si(s)": [1.71]}, "own_bonds_Å": {"Mo1–C2": 1.99, "C2–O3": 1.15, "Mo1–C4": 2.48, "C4–O5": 1.17, "Mo1–C6": 2.04, "C6–O7": 1.16, "Mo1–C8": 2.46, "C8–O9": 1.39, "Mo1–C10": 1.98, "C10–O11": 1.15, "Mo1–C12": 2.07, "C12–O13": 1.15}, "bader_charge_e": -1.94, "bader_charges_e": {"Mo1": 1.3, "C2": 0.91, "O3": -1.07, "C4": 0.68, "O5": -1.08, "C6": 0.72, "O7": -1.08, "C8": -0.63, "O9": -1.28, "C10": 0.87, "O11": -1.1, "C12": 0.9, "O13": -1.09}, "work_function_eV": {"the_layer_alone": 5.33, "with_it": 5.45}, "wavenumbers_cm-1": "100i 34 41 53 61 76 81 88 95 100 104 130 148 183 251 257 326 354 367 372 396 408 422 430 435 472 486 497 521 533 556 582 589 963 1820 1920 1963 1985 2031", "to_the_nearest_spectators_Å": ["O7–Cl(l) 3.19", "O11–Cl(l) 3.80", "O11–Cl(l) 4.05"], "structure_Å": "Mo1 0.00 0.00 1.87; C2 0.10 0.39 3.82; O3 0.19 0.55 4.96; C4 -0.75 2.36 1.93; O5 -0.71 3.12 2.82; C6 1.93 0.58 2.20; O7 2.94 0.88 2.68; C8 -1.40 -1.48 0.50; O9 -1.79 -2.58 1.25; C10 0.55 -1.81 2.47; O11 0.89 -2.83 2.88; C12 -1.99 -0.08 2.43; O13 -3.06 -0.06 2.85; Mo(s) -0.06 -1.48 -1.16; Si(s) 1.80 -0.04 -0.12; Si(s) -1.52 3.09 -0.05; Si(s) -2.66 -0.56 -0.58; Si(s) -1.45 -3.67 -0.02; Cl(l) 4.75 3.44 2.10; Cl(l) 1.61 -6.48 2.11; Cl(l) 4.85 -3.25 2.12"}}, "notes": ["Mo(CO)6* is bound differently on the clean face (Mo to 1 Si; C to 2 Si; O to 1 Si), so the two faces' values are of unlike states.", "Some of the clean face's values are from a cell of another width.", "In RPBE the reactant lies above the free molecule at this structure, so barriers and rates from that state mean little there."], "doubts": ["Some of these results are doubtful; see the notes after them."], "notes_on_the_results": {"doubts": ["In rev-vdW-DF2 1 of 4 starts of Mo(CO)6* on the clean face didn't stay as they were. The lowest of those became Mo(CO)5* + CO*, 0.20 eV below the given state, which may be short-lived."]}, "run_times": ["a search for a fragment's layers with the learned potential PET-MAD (136 atoms): 4,446 s on 16 vCPUs (AMD EPYC).", "anneals by molecular dynamics, and relaxations with a learned potential, and not DFT (116 atoms): 113 s on one shared H100.", "relaxations with a learned potential, and not DFT (116 atoms): 2 s on one shared H100.", "rev-vdW-DF2 relaxation of a slab in our DFT code, 5 runs (116 atoms): 86 to 254 s each on 16 vCPUs (AMD EPYC, Intel Xeon).", "rev-vdW-DF2 single point on a slab in our DFT code, with a search for lower electronic states, 4 runs (116 to 129 atoms): 46 to 222 s each on 16 vCPUs (AMD EPYC, Intel Xeon).", "a search for a fragment's poses with the learned potential PET-MAD (125 atoms): 2,367 s on 16 vCPUs (AMD EPYC).", "a search for a step's saddles with the learned potential PET-MAD, 2 runs (125 to 129 atoms): 1,789 to 2,183 s each on 16 vCPUs (AMD EPYC, Intel Xeon).", "a search for a fragment's poses among spectators with the learned potential PET-MAD (129 atoms): 1,455 s on 16 vCPUs (Intel Xeon).", "rev-vdW-DF2 search for a saddle and its ends in our DFT code, with the learned potential PET-MAD choosing the steps, 2 runs (129 atoms): 673 to 6,336 s each on 16 vCPUs (AMD EPYC, Intel Xeon).", "r²SCAN+rVV10 single point on a slab in our DFT code, with a search for lower electronic states, 2 runs (116 to 129 atoms): 131 to 413 s each on 16 vCPUs (AMD EPYC, Intel Xeon).", "optB88-vdW single point on a slab in our DFT code, with a search for lower electronic states, 2 runs (116 to 129 atoms): 35 to 123 s each on 16 vCPUs (AMD EPYC, Intel Xeon).", "RPBE single point on a slab in our DFT code, with a search for lower electronic states, 2 runs (116 to 129 atoms): 44 to 112 s each on 16 vCPUs (Intel Xeon).", "rev-vdW-DF2 force constants of an adsorbate by finite differences in our DFT code, 3 runs (129 atoms): 537 to 854 s each on 16 vCPUs (AMD EPYC, Intel Xeon)."]}